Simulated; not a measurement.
{"formula": "Ba2Ag5In5", "space_group": "Amm2", "property": "orbital make-up of the electronic states", "method": {"name": "r²SCAN, with Löwdin's projections of the states", "program": "our DFT code", "known_error": "In our tests on 61 crystals, our DFT code and VASP agreed within 0.05 eV on a centre and 1 point on a share nine times in ten, but another choice of orbitals often changes a share by 10 to 60% of itself, and typically moves a centre by 0.1 eV, or by 0.3 for an early metal's d and 0.7 for a metal's p."}, "notes": ["Our DFT code projects the states on free atoms' orbitals, made orthogonal by Löwdin's method, and our own script averages over energy, so counts and shares are approximate.", "A shell's centre is the mean energy of the middle 80% of its filled states, over all its element's atoms, and its marks are the means around their 10% and 90% points. Its count includes its share of the bonds, so a formally empty shell has one too.", "Energies are from the Fermi level, and states are counted down to −12 eV, or −17 for Ba 5p, In 5s and In 5p. A shell may have gaps between its marks, so its centre is a mean and needn't be a level. Weight in a distant band can pull a mark far out, and the centre too.", "Densities of states are of both spins, and are converged to about 5%, except beside narrow peaks and in dips. Those at the Fermi level are averaged over about 0.1 eV, so beside a steep edge they take in its tail.", "The rest of the states lies in shells that aren't named, such as most elements' outer s, or in no orbital, as between the atoms. Most metals' empty p shells aren't projected on, so their neighbours' counts and shares take in part of that weight.", "The empty d shell of Ba is projected on for the shares, and not for the counts.", "The d shell of Ba is wide enough to take in part of the neighbours' states, so its weight at the Fermi level can be too high.", "These states are calculated without spin–orbit coupling, which would split Ba 5p and In 5p."], "values": {"filled_shells": {"Ba 5p": {"electrons_per_atom": 6.0, "centre_eV": -14.23, "lower_mark_eV": -14.3, "upper_mark_eV": -14.2}, "Ag 4d": {"electrons_per_atom": 9.8, "centre_eV": -5.05, "lower_mark_eV": -5.7, "upper_mark_eV": -4.3}, "In 5s": {"electrons_per_atom": 1.2, "centre_eV": -5.8, "lower_mark_eV": -8.5, "upper_mark_eV": -1.5}, "In 5p": {"electrons_per_atom": 2.6, "centre_eV": -2.8, "lower_mark_eV": -6.9, "upper_mark_eV": -0.4}}, "states_at_the_fermi_level_per_eV_per_atom": 0.39, "mean_states_per_eV_per_atom_in_ranges_from_the_fermi_level": {"−1.5 to 0 eV": 0.41, "−0.3 to 0 eV": 0.39, "0 to 0.3 eV": 0.39, "0 to 1.5 eV": 0.35}, "shares_at_the_fermi_level_percent": {"In 5p": 43, "Ba 5d": 27, "In 5s": 9, "Ag 4d": 5, "the rest": 16}, "states_at_the_fermi_level_per_eV_per_atom_of_its_element": {"Ba 5d": 0.64, "Ag 4d": 0.048, "In 5s": 0.08, "In 5p": 0.41}}, "structure": {"cell": {"a": 6.008, "b": 11.24, "c": 9.304}, "sites": [["Ba", "2a", 0, 0, 0], ["Ba", "2b", 0.5, 0, 0.3747], ["Ag", "2a", 0, 0, 0.6182], ["Ag", "4d", 0, 0.1847, 0.4108], ["Ag", "4e", 0.5, 0.1894, 0.9591], ["In", "2b", 0.5, 0, 0.7699], ["In", "8f", 0.2459, 0.2186, 0.682]], "relaxed_in": "r²SCAN", "starting_structure": "a calculated one, made by putting other elements into a structure from the Materials Project or the Crystallography Open Database and relaxing it with the learned potential PET-OMat"}, "ground_state": {"method": "r²SCAN", "program": "our DFT code", "energy_above_hull_meV_per_atom": 64, "magnetic_order": "none"}, "notes_on_the_results": {"notes": ["Within 1.5 eV of the Fermi level the density of states, per eV and atom and averaged over about 0.1 eV, is highest (0.51) at −0.45 eV. It stays above half of that from −2.68 to +0.78 eV, which reaches beyond those 1.5 eV. Within 1.5 eV of the Fermi level it is lowest (0.24) at +0.85 eV."]}, "run_times": {"this_property": ["Our DFT code, r²SCAN single point with density of states, 2 runs (12 atoms, 150 k-points, 891-point k-mesh for the density of states): 56 to 58 s each on 16 vCPUs (AMD EPYC).", "Of these, the runs added for the analysis of the shells (methods run: r²SCAN) used 15 vCPU-minutes.", "Of these, the runs added for the analysis of the Fermi level (methods run: r²SCAN) used 15 vCPU-minutes.", "A calculation may also rest on runs that weren't added for it."]}}